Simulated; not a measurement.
{"material": "Y₅Sn₃ on InP(001)", "family": "metallic compounds on III–V and II–VI semiconductors", "design": {"semiconductor": "InP", "face": "(001)", "contact": "Y5Sn3"}, "name": "Y₅Sn₃ on InP(001)", "semiconductor": "InP", "semiconductor_face": "(001)", "contact": "Y5Sn3", "contact_structure": "relaxed from COD 1527516", "contact_space_group": "P6_3/mcm", "spin": "none, so any magnetic order is left out", "terminating_element": null, "segregated_element": null, "method": "Periodic cells of alternating semiconductor and contact, each with two interfaces and its own orientation of the contact, which takes the strain. The learned potential PET-MAD chose each cell's endings and arrangement. Our DFT code then relaxed all but the semiconductor's middle in r²SCAN (PAW, 480 eV). A barrier joins r²SCAN's Fermi level to the bulk's HSE06 band edges through the electrostatic potential in that middle, with spin–orbit coupling in the valence edge. It and the interface energy are means of the cell's two interfaces. The interface energy is against the bulk semiconductor and the strained contact, whose strain energy is the learned potential's, at the chemical potentials given, which are in the middle of any range that is left free, and against the pure element for any added atoms. That with no reservoir has each cell at the potentials that favour it least, of those that the two crystals allow. A relaxation has settled once its forces are under 0.12 eV/Å and the next step promises under 0.03 eV, or once they are under 0.35 eV/Å and two steps have gained under 0.03 eV.", "check_against_measurements": {"summary": "This method failed its comparison with measurements on such contacts. Against 47 published barriers of cleanly laid contacts on III–V crystals, nearly all pure metals and two on an antimony-covered face, it was 0.30 eV off (root mean square), and 0.19 eV too low on average. The difference between two contacts on one crystal was 0.22 eV off, which is worse than the 0.17 eV of predicting none, though the difference between two semiconductors under one metal did beat that. These compounds, the ordered alloys and interface energies are unchecked. So these values are this method's, and aren't known to be a real contact's.", "properties": {}}, "notes": ["every interface is clean and at 0 K; the search lets the outer 3 to 4 Å of each crystal mix, which for a reactive metal can take up most or all of the contact, as that may be only 11 Å thick", "the search is short and can miss the lowest arrangement, and the barriers have no image lowering or band bending", "the k-mesh is shifted to leave out the zone's centre, so states at a band's very edge aren't sampled; a negative barrier means that the Fermi level lies in the band, and its size is rough", "VASP supplied the band edges' small steps from the k-mesh to the true extrema, and the spin–orbit shift"], "caution": "Some of these results are doubtful; see the notes after them.", "electron_barrier_eV": 0.17, "hole_barrier_eV": 1.17, "hse06_band_gap_eV": 1.34, "interface_energy_J_per_m2": -1.29, "interface_energy_with_no_reservoir_J_per_m2": -0.37, "values_are": "means over the cells", "cells_without_a_result": 0, "barrier_standard_error_eV": 0.14, "barrier_standard_error_is": "from the 0.14 eV by which such a contact's cells usually scatter", "chemical_potentials_against_the_elements_eV": {"In": -0.38, "P": -0.38, "Y": -0.75, "Sn": -1.25}, "cells": [{"contact_face": "(10-10)", "contact_strains_percent": [-5.0, -6.8], "area_angstrom2": 104.6, "formula": "In48P57Sn16Y38", "electron_barrier_eV": 0.17, "hole_barrier_eV": 1.17, "interface_energy_J_per_m2": -1.29, "k_mesh": [4, 2, 1], "largest_force_eV_per_angstrom": 0.043, "relaxation_settled": true, "thickest_mixed_layer_angstrom": 4.8, "contact_atoms": 54, "contact_atoms_over_3.6_angstrom_from_the_semiconductors": 23, "structure_from_the_learned_potential": {"lattice_angstrom": [[8.349, 0.0, 0.0], [0.0, 12.523, 0.0], [-2.079, -1.719, 39.024]], "species": ["Y", "Y", "Sn", "Y", "Sn", "P", "Sn", "Y", "Sn", "Y", "Y", "Y", "P", "P", "Y", "P", "Y", "Y", "Y", "P", "P", "P", "Y", "In", "In", "In", "In", "In", "In", "P", "P", "P", "P", "P", "P", "In", "In", "In", "In", "In", "In", "P", "P", "P", "P", "P", "P", "In", "In", "In", "In", "In", "In", "P", "P", "P", "P", "P", "P", "In", "In", "In", "In", "In", "In", "P", "P", "P", "P", "P", "P", "In", "In", "In", "In", "In", "In", "P", "P", "P", "P", "P", "P", "In", "In", "In", "In", "In", "In", "P", "P", "P", "P", "P", "P", "In", "In", "In", "In", "In", "In", "P", "P", "P", "P", "P", "P", "In", "In", "In", "In", "In", "In", "P", "P", "P", "Y", "Y", "P", "P", "Y", "Y", "Y", "Y", "P", "Sn", "P", "Sn", "Y", "Y", "Y", "Y", "P", "Sn", "Sn", "Y", "Y", "Y", "Y", "Y", "Y", "Y", "Y", "Sn", "Sn", "Sn", "Sn", "Sn", "Sn", "Sn", "Sn", "Y", "Y", "Y", "Y", "Y", "Y", "Y", "Y"], "cartesian_positions_angstrom": [[6.089, 7.674, -15.998], [2.492, 4.484, -15.891], [7.726, 4.61, -15.864], [2.172, 10.676, -15.868], [0.872, 7.526, -15.808], [4.29, 12.339, -15.545], [7.427, 10.696, -15.606], [6.343, 1.56, -15.561], [1.045, 1.416, -15.528], [4.902, 10.474, -13.576], [5.78, 5.047, -13.572], [3.444, 1.476, -13.475], [5.365, 7.782, -13.383], [2.116, 9.843, -13.273], [2.745, 7.091, -13.299], [3.118, 4.308, -13.26], [0.469, 3.457, -12.905], [0.217, 12.135, -12.915], [7.945, 8.617, -12.951], [6.112, 2.275, -12.708], [2.84, 11.572, -12.054], [0.066, 6.074, -11.972], [4.216, 3.795, -10.745], [6.687, 10.565, -10.65], [1.817, 1.769, -10.488], [6.067, 6.363, -10.596], [2.186, 6.308, -10.298], [7.18, 1.977, -10.255], [1.375, 10.553, -10.134], [6.271, 8.447, -9.078], [6.314, 4.132, -8.931], [2.133, 4.077, -8.905], [6.31, 12.483, -8.938], [2.042, 8.416, -8.873], [2.02, 12.54, -8.663], [4.22, 12.519, -7.418], [4.227, 4.165, -7.311], [4.207, 8.424, -7.498], [-0.078, 12.499, -7.265], [0.026, 4.166, -7.366], [-0.073, 8.326, -7.444], [4.189, 2.065, -5.899], [4.188, 6.32, -5.963], [4.192, 10.441, -5.924], [-0.012, 2.105, -5.88], [-0.003, 6.262, -5.935], [-0.02, 10.372, -5.887], [6.262, 10.436, -4.428], [6.262, 2.087, -4.428], [6.262, 6.262, -4.428], [2.087, 10.436, -4.428], [2.087, 2.087, -4.428], [2.087, 6.262, -4.428], [6.262, 0.0, -2.952], [6.262, 4.174, -2.952], [6.262, 8.349, -2.952], [2.087, 0.0, -2.952], [2.087, 4.174, -2.952], [2.087, 8.349, -2.952], [0.0, 8.349, -1.476], [0.0, 12.524, -1.476], [0.0, 4.174, -1.476], [4.174, 8.349, -1.476], [4.174, 12.524, -1.476], [4.174, 4.174, -1.476], [0.0, 10.436, 0.0], [0.0, 2.087, 0.0], [0.0, 6.262, 0.0], [4.174, 10.436, 0.0], [4.174, 2.087, 0.0], [4.174, 6.262, 0.0], [2.087, 6.262, 1.476], [2.087, 10.436, 1.476], [2.087, 2.087, 1.476], [6.262, 6.262, 1.476], [6.262, 10.436, 1.476], [6.262, 2.087, 1.476], [2.087, 8.349, 2.952], [2.087, 0.0, 2.952], [2.087, 4.174, 2.952], [6.262, 8.349, 2.952], [6.262, 0.0, 2.952], [6.262, 4.174, 2.952], [4.174, 4.174, 4.428], [4.174, 8.349, 4.428], [4.174, 12.524, 4.428], [0.0, 4.174, 4.428], [0.0, 8.349, 4.428], [0.0, 0.0, 4.428], [4.089, 6.278, 5.864], [4.198, 10.439, 5.927], [4.101, 2.078, 5.921], [0.05, 6.265, 5.858], [0.112, 10.442, 5.956], [-0.014, 2.063, 5.975], [6.176, 1.88, 7.371], [6.25, 6.236, 7.143], [6.324, 10.405, 7.34], [2.074, 2.069, 7.508], [2.054, 6.348, 7.417], [2.192, 10.542, 7.529], [6.061, 4.142, 8.58], [6.116, 12.354, 8.964], [6.273, 8.22, 8.681], [1.95, 4.287, 8.931], [2.109, 8.407, 9.039], [2.369, 0.072, 9.158], [8.332, 0.277, 9.997], [7.969, 4.456, 10.108], [4.311, 7.599, 10.167], [4.177, 4.698, 10.14], [-0.2, 8.388, 10.363], [4.872, 11.72, 11.358], [0.051, 2.421, 11.516], [8.055, 6.233, 12.056], [4.28, 3.091, 12.25], [2.086, 9.826, 11.857], [2.368, 0.976, 12.167], [0.174, 11.718, 12.416], [4.67, 9.032, 12.239], [1.823, 4.404, 12.391], [5.398, 5.833, 13.038], [7.233, 9.258, 13.179], [6.586, 1.35, 13.299], [6.488, 3.957, 14.882], [3.499, 12.54, 14.96], [6.241, 11.168, 14.997], [1.078, 2.412, 14.98], [0.015, 5.887, 15.039], [4.019, 3.057, 15.087], [4.274, 9.246, 15.056], [0.494, 11.872, 15.131], [6.282, 7.509, 15.07], [1.336, 8.874, 15.095], [2.993, 6.084, 15.051], [5.35, 12.225, 17.345], [5.3, 5.885, 17.02], [7.409, 2.763, 17.189], [7.377, 9.098, 17.048], [2.225, 1.21, 17.875], [2.185, 7.504, 17.816], [2.123, 4.36, 17.795], [2.266, 10.616, 17.923], [8.056, 12.137, 18.422], [7.962, 5.948, 18.284], [4.724, 2.827, 18.31], [4.76, 9.067, 18.388], [0.626, 2.78, 20.053], [0.546, 9.055, 20.019], [3.824, 12.215, 20.17], [3.772, 5.928, 19.977], [6.381, 4.364, 20.438], [6.352, 10.624, 20.723], [6.431, 1.212, 20.588], [6.329, 7.492, 20.536], [1.169, 12.14, 21.375], [1.066, 5.91, 21.18], [3.325, 2.801, 21.215], [3.2, 9.12, 21.297]]}, "structure_relaxed_in_r2scan": {"lattice_angstrom": [[8.349, 0.0, 0.0], [0.0, 12.523, 0.0], [-2.125, -1.739, 39.018]], "species": ["Y", "Y", "Sn", "Y", "Sn", "P", "Sn", "Y", "Sn", "Y", "Y", "Y", "P", "P", "Y", "P", "Y", "Y", "Y", "P", "P", "P", "Y", "In", "In", "In", "In", "In", "In", "P", "P", "P", "P", "P", "P", "In", "In", "In", "In", "In", "In", "P", "P", "P", "P", "P", "P", "In", "In", "In", "In", "In", "In", "P", "P", "P", "P", "P", "P", "In", "In", "In", "In", "In", "In", "P", "P", "P", "P", "P", "P", "In", "In", "In", "In", "In", "In", "P", "P", "P", "P", "P", "P", "In", "In", "In", "In", "In", "In", "P", "P", "P", "P", "P", "P", "In", "In", "In", "In", "In", "In", "P", "P", "P", "P", "P", "P", "In", "In", "In", "In", "In", "In", "P", "P", "P", "Y", "Y", "P", "P", "Y", "Y", "Y", "Y", "P", "Sn", "P", "Sn", "Y", "Y", "Y", "Y", "P", "Sn", "Sn", "Y", "Y", "Y", "Y", "Y", "Y", "Y", "Y", "Sn", "Sn", "Sn", "Sn", "Sn", "Sn", "Sn", "Sn", "Y", "Y", "Y", "Y", "Y", "Y", "Y", "Y"], "cartesian_positions_angstrom": [[6.116, 7.691, -15.966], [2.549, 4.475, -15.888], [7.776, 4.607, -15.821], [2.218, 10.685, -15.848], [0.936, 7.553, -15.783], [4.34, 12.319, -15.515], [7.452, 10.74, -15.586], [6.371, 1.56, -15.562], [1.081, 1.45, -15.527], [4.94, 10.479, -13.541], [5.736, 5.015, -13.648], [3.484, 1.495, -13.498], [5.403, 7.794, -13.346], [2.153, 9.869, -13.243], [2.785, 7.087, -13.298], [3.114, 4.308, -13.276], [0.477, 3.548, -12.877], [0.2, 12.179, -12.915], [7.983, 8.631, -12.966], [6.164, 2.263, -12.731], [2.813, 11.649, -12.067], [0.11, 6.13, -11.991], [4.217, 3.909, -10.747], [6.689, 10.53, -10.619], [1.781, 1.825, -10.449], [6.094, 6.354, -10.708], [2.224, 6.324, -10.319], [7.122, 1.974, -10.247], [1.371, 10.571, -10.127], [6.268, 8.399, -9.095], [6.29, 4.097, -8.899], [2.114, 4.079, -8.875], [6.301, 12.464, -8.932], [2.027, 8.428, -8.871], [1.996, 12.566, -8.654], [4.203, 12.498, -7.427], [4.21, 4.118, -7.3], [4.202, 8.407, -7.52], [-0.096, 12.516, -7.251], [0.011, 4.188, -7.376], [-0.083, 8.328, -7.457], [4.185, 2.029, -5.882], [4.186, 6.302, -5.964], [4.19, 10.422, -5.924], [-0.015, 2.122, -5.868], [-0.005, 6.275, -5.922], [-0.023, 10.377, -5.884], [6.262, 10.436, -4.428], [6.262, 2.087, -4.428], [6.262, 6.262, -4.428], [2.087, 10.436, -4.428], [2.087, 2.087, -4.428], [2.087, 6.262, -4.428], [6.262, 0.0, -2.952], [6.262, 4.174, -2.952], [6.262, 8.349, -2.952], [2.087, 0.0, -2.952], [2.087, 4.174, -2.952], [2.087, 8.349, -2.952], [0.0, 8.349, -1.476], [0.0, 12.524, -1.476], [0.0, 4.174, -1.476], [4.174, 8.349, -1.476], [4.174, 12.524, -1.476], [4.174, 4.174, -1.476], [0.0, 10.436, 0.0], [0.0, 2.087, 0.0], [0.0, 6.262, 0.0], [4.174, 10.436, 0.0], [4.174, 2.087, 0.0], [4.174, 6.262, 0.0], [2.087, 6.262, 1.476], [2.087, 10.436, 1.476], [2.087, 2.087, 1.476], [6.262, 6.262, 1.476], [6.262, 10.436, 1.476], [6.262, 2.087, 1.476], [2.087, 8.349, 2.952], [2.087, 0.0, 2.952], [2.087, 4.174, 2.952], [6.262, 8.349, 2.952], [6.262, 0.0, 2.952], [6.262, 4.174, 2.952], [4.174, 4.174, 4.428], [4.174, 8.349, 4.428], [4.174, 12.524, 4.428], [0.0, 4.174, 4.428], [0.0, 8.349, 4.428], [0.0, 0.0, 4.428], [4.109, 6.276, 5.857], [4.195, 10.435, 5.918], [4.09, 2.085, 5.914], [0.056, 6.266, 5.852], [0.086, 10.441, 5.958], [-0.038, 2.074, 5.952], [6.166, 1.874, 7.379], [6.266, 6.259, 7.163], [6.301, 10.458, 7.379], [2.04, 2.067, 7.49], [2.072, 6.352, 7.404], [2.181, 10.545, 7.512], [6.084, 4.154, 8.579], [6.011, 12.399, 9.003], [6.308, 8.245, 8.705], [1.965, 4.291, 8.892], [2.129, 8.395, 9.007], [2.327, 0.069, 9.1], [8.288, 0.216, 9.949], [8.0, 4.483, 10.098], [4.317, 7.603, 10.161], [4.183, 4.687, 10.134], [-0.136, 8.394, 10.368], [4.937, 11.591, 11.645], [0.099, 2.384, 11.426], [8.056, 6.226, 12.061], [4.304, 3.128, 12.262], [2.104, 9.898, 11.914], [2.466, 0.939, 12.026], [0.181, 11.776, 12.438], [4.646, 8.96, 12.288], [1.808, 4.348, 12.406], [5.424, 5.789, 13.085], [7.245, 9.281, 13.18], [6.646, 1.41, 13.236], [6.522, 3.936, 14.925], [3.515, 12.483, 14.901], [6.202, 11.21, 14.971], [1.099, 2.459, 14.986], [0.044, 5.904, 15.038], [4.066, 3.016, 15.098], [4.267, 9.21, 15.079], [0.454, 11.893, 15.157], [6.316, 7.513, 15.069], [1.322, 8.913, 15.152], [3.014, 6.008, 15.11], [5.326, 12.196, 17.348], [5.33, 5.855, 17.005], [7.434, 2.763, 17.22], [7.359, 9.124, 17.052], [2.24, 1.206, 17.813], [2.171, 7.498, 17.816], [2.137, 4.335, 17.8], [2.251, 10.618, 17.932], [8.04, 12.14, 18.408], [7.97, 5.954, 18.323], [4.742, 2.813, 18.321], [4.753, 9.052, 18.403], [0.64, 2.748, 20.058], [0.536, 9.055, 20.03], [3.807, 12.21, 20.182], [3.771, 5.906, 19.982], [6.394, 4.345, 20.473], [6.345, 10.62, 20.748], [6.42, 1.199, 20.605], [6.319, 7.489, 20.578], [1.145, 12.126, 21.391], [1.056, 5.873, 21.215], [3.351, 2.798, 21.25], [3.199, 9.112, 21.297]]}}], "notes_on_the_results": {"notes": ["in cell 1 the two interfaces together are rich in the semiconductor's anions, as the search could choose among a face's endings and add atoms; a real contact with fewer to draw on could have another barrier", "in its cell the two crystals have mixed, so the interface isn't abrupt: the barrier there is that of the mixed layer found, and not of the contact's own crystal and face, and the interface energy includes the heat of that reaction, as far as this thin cell and short search let it go", "the search could add or remove atoms at the chemical potentials given, as if from a reservoir, and the interface energy includes what that gained; had the two crystals been their only source, with pure elements left over, the same cells would give −0.37 J/m², or less if those elements reacted in turn"]}, "run_times": ["structure search with the learned potential PET-MAD (159 atoms): 943 s on 16 vCPUs (AMD EPYC).", "r²SCAN relaxation in our DFT code (159 atoms): 269 s on 16 vCPUs (AMD EPYC).", "r²SCAN single point in our DFT code (159 atoms): 788 s on 16 vCPUs (AMD EPYC)."]}